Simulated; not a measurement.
{"formula": "WS2", "space_group": "P6_3/mmc", "property": "point defect", "of": {"defect": "interstitial Li"}, "method": {"name": "HSE06 supercell at one k-point, with the atoms relaxed from where r²SCAN+rVV10 left them after a search in PBEsol, and corrected for its size, with r²SCAN+rVV10's changes of energy in a larger supercell of 114 atoms", "program": "VASP 6.6.1, with our DFT code for the band gap and the permittivities, and pydefect 0.10.1 for the correction", "known_error": "This sort of defect wasn't checked systematically, but donors' levels deeper than 0.1 eV were 0.3 eV from measured ones on average, and anion vacancies' 0.5 eV; those tests had no larger supercell and no relaxation in the hybrid. This method failed a later check on impurities of many sorts, though it would have passed without the cases in Ge. It missed 11 of 52 measured levels, and we allowed at most a fifth. With each missed one put at a band edge, it was off by 17% of the gap on average, and a guess of mid-gap by 24%. That leaves out 54 more, which it hadn't settled or hadn't been run for. Of the 33 in hosts other than Ge it missed 2, and was off by 9%, against that guess's 24%."}, "notes": ["Charges from +1 to −1 were calculated, in a supercell of 54 atoms whose images lie 9.5 Å apart. There, at one mean-value k-point, away from Γ, VASP relaxed eight defect structures with PBEsol, and then, with r²SCAN+rVV10, the best at each charge that the defect held. A relaxation stops, often at its first step in the second functional, once it is predicted to gain under 4 meV more in the first or 8 meV in the second, and that gain is counted. One that runs out of steps may have up to 50 meV left. The size correction (after Kumagai and Oba) uses a static permittivity of 5.4 to 13.3 by axis.", "Only its likeliest places were calculated, so a lower one may have been missed. Only the nearest neighbours are listed, so longer bonds may be left out.", "A shallow level's depth isn't the hybrid's own, since the model takes its mass and permittivity from the study in r²SCAN.", "The remaining notes are on the crystal's structure and ground state.", "The gap in r²SCAN+rVV10 is typically 20 to 30% too narrow, by our tests."], "structure": {"cell": {"a": 3.17, "c": 12.492}, "sites": [["W", "2c", "1/3", "2/3", 0.25], ["S", "4f", "1/3", "2/3", 0.6249]], "relaxed_in": "r²SCAN+rVV10", "starting_structure": "a measured one from the Crystallography Open Database"}, "values": {"host_band_gap_eV": 1.59, "stable_charges": [1, 0], "transition_levels": [{"charges": "+1/0", "above_valence_band_eV": 1.51, "below_conduction_band_eV": 0.08, "kind": "shallow donor"}]}, "ground_state": {"method": "r²SCAN+rVV10", "program": "our DFT code", "energy_above_hull_meV_per_atom": 0, "magnetic_order": "none"}, "notes_on_the_results": {"notes": ["VASP then relaxed the perfect cell and two of the defect's structures in HSE06, on the same lattice but without dispersion forces. The perfect cell's atoms moved by up to 0.02 Å, which gained 0.13 eV, and the defect's structures were given the same moves beforehand. The valence-band top is the perfect cell's highest level, moved by r²SCAN's step from its k-point to the true top. The gap of 1.59 eV is HSE06's by our DFT code on r²SCAN's structure, plus the 0.01 eV by which relaxing widened it at the cell's k-point. These values leave out spin–orbit coupling, which narrows the ground state's gap by 0.05 eV.", "With r²SCAN+rVV10, VASP also relaxed the states that are stable or nearly so in a larger supercell, of 114 atoms whose images lie 13.8 Å apart, and corrected them likewise. That changed their energies by +0.06 eV at +1. HSE06 wasn't run in that cell, and its energies at those charges are given the same changes.", "As the Fermi level rises through the gap, the defect's charge goes from +1 to 0. (+1/0) is shallow: no deeper state of its electron was found, and a hydrogen-like model with a calculated band mass of 0.55 free-electron masses binds it by roughly 0.076 eV. No negative state was found to be stable in the gap.", "Counting from the valence-band top, the study from r²SCAN+rVV10's energies, in HSE06's gap of 1.58 eV on r²SCAN's structure, has (+1/0) shallow, about 0.076 eV from the conduction-band bottom by a hydrogen-like model.", "At a charge of +1, it has 6 S at 2.45 to 2.50 Å.", "The defect's own relaxation in HSE06 gained 0.00 eV at +1 and 0.00 eV at 0.", "The functionals r²SCAN+rVV10, HSE06 and DD-RSH-CAM agree that this defect can turn positive (a donor level), and that it is stable at a charge of +1 and 0. A level counts here however deep it is, and needn't dope the crystal. The one level that can be compared is (+1/0): r²SCAN+rVV10, HSE06 and DD-RSH-CAM make it shallow by the same hydrogen-like model, and differ by under 1% of the gap. These results aren't independent: each hybrid starts from r²SCAN+rVV10's structures and spins and tries no other charge, and r²SCAN+rVV10 takes HSE06's band edges.", "Across a series of dopants between the atoms in this crystal, r²SCAN+rVV10, HSE06 and DD-RSH-CAM only partly agree on the trend of the levels that all three give as values. Among 6 dopants, 10 pairs of those levels have the same charges and lie at least 5% of the gap apart in some functional, and all three put 7 of these pairs in the same order. That leaves out any level that one of them doesn't settle, on which they may agree less. On whether a dopant can turn positive, negative, both or neither anywhere in the gap, they agree for 10 of the 11 whose stable charges all three give."]}, "run_times": {"this_property": ["Our DFT code, r²SCAN single point, 2 runs (6 atoms): 5 s (98 k-points) and 5 s (432 k-points) on 4 vCPUs (AMD EPYC).", "Our DFT code, r²SCAN single point with band energies, 4 runs (6 atoms): from 4 s (98 k-points, bands at 7 k-points) to 5 s (98 k-points, bands at 21 k-points) on 4 vCPUs (AMD EPYC), summing to 18 s.", "Our DFT code, HSE06 single point with band energies (6 atoms, 243 k-points, bands at 4 k-points): 33 s on 16 vCPUs (AMD EPYC).", "Our DFT code, r²SCAN DFPT Γ-point phonons, permittivity and Born charges with their ground state (6 atoms, 243 k-points, further k-points of its own for the field's response): 18 s on 16 vCPUs (AMD EPYC).", "pydefect, finite-size charge corrections, 10 runs: 2 to 3 s each on 4 vCPUs, summing to 24 s.", "Its runs, timed or not, include those on the perfect crystal, and the semilocal search for the defect's structures."]}}